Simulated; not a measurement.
{"material": "amorphous Al₇₇La₂₃ oxide", "nominal_atomic_percent": {"Al": 30.8, "La": 9.2, "O": 60.0}, "how_its_cells_were_made": "The learned potential PET-MAD-S 1.6 cooled 6 melts of about 100 atoms (starting temperature 3400 to 4200 K) at 74 to 92 K/ps, with its pressure corrected to DFT's, to 45% of their starting temperature, and then to 300 K in a few ps. VASP, in r²SCAN+rVV10 without spin, then relaxed each glass's atoms and volume at 0 K. Springs kept the hot anions from pairing. So fast a quench leaves more disorder than a real glass has, and the composition may really crystallise or unmix.", "cell": "Number 5 of 6. One cell's values scatter about the glass's.", "atoms_in_the_cell": {"Al": 31, "La": 9, "O": 60}, "structure": {"method": "A learned potential's quench, last relaxed in r²SCAN+rVV10 by our DFT code.", "cubic_cell_side_angstrom": 10.805, "positions_angstrom": {"Al": [[7.26, 7.71, 5.06], [1.06, 4.7, 10.26], [3.36, 10.25, 8.8], [6.99, 3.71, 8.58], [2.32, 8.7, 3.16], [7.75, 0.73, 8.55], [8.94, 5.43, 10.52], [0.09, 6.83, 7.79], [7.71, 4.45, 2.44], [1.31, 6.36, 1.98], [6.05, 9.46, 10.04], [2.89, 4.97, 5.2], [5.57, 8.42, 7.66], [2.71, 7.96, 6.22], [2.64, 0.3, 5.18], [3.6, 10.41, 1.04], [9.55, 4.12, 7.67], [8.54, 1.38, 2.95], [10.73, 8.93, 1.11], [8.74, 1.86, 5.89], [0.5, 0.25, 3.29], [9.0, 8.73, 9.55], [7.02, 4.55, 5.61], [7.65, 9.16, 2.09], [10.09, 8.49, 3.85], [0.76, 2.59, 6.21], [4.6, 5.61, 7.61], [4.72, 4.69, 10.63], [6.74, 6.91, 10.8], [2.88, 2.07, 10.38], [5.19, 3.29, 3.66]], "La": [[4.9, 6.56, 3.07], [10.4, 5.49, 4.68], [5.77, 10.69, 4.07], [2.84, 7.21, 10.22], [10.08, 2.0, 0.08], [4.46, 2.34, 7.09], [0.15, 9.97, 6.85], [6.19, 1.96, 0.73], [2.18, 3.08, 2.38]], "O": [[9.01, 7.64, 4.91], [0.99, 5.97, 9.04], [1.94, 1.1, 3.79], [2.48, 9.32, 4.92], [6.22, 3.96, 10.13], [10.29, 4.5, 0.21], [3.99, 3.19, 0.39], [5.97, 4.36, 2.53], [2.21, 5.29, 0.67], [0.79, 4.89, 2.8], [0.68, 7.48, 3.48], [3.83, 9.66, 2.62], [0.03, 3.0, 7.76], [3.69, 4.25, 3.77], [5.15, 6.24, 0.62], [8.15, 1.51, 10.07], [4.19, 7.34, 7.26], [1.73, 1.12, 6.46], [2.59, 1.05, 0.95], [6.21, 4.84, 7.44], [8.89, 0.67, 7.22], [2.86, 7.29, 2.18], [10.27, 2.16, 5.14], [5.91, 7.72, 9.32], [2.44, 9.37, 7.59], [1.43, 4.02, 5.39], [6.82, 8.56, 0.69], [8.45, 7.06, 9.99], [2.99, 9.52, 10.4], [10.51, 10.06, 4.52], [3.33, 1.21, 8.95], [3.68, 4.5, 6.66], [8.58, 4.33, 9.11], [8.24, 3.48, 6.6], [7.81, 1.24, 4.53], [6.74, 8.44, 3.47], [5.02, 1.77, 2.86], [6.5, 8.75, 6.24], [8.26, 4.63, 4.1], [6.41, 6.17, 5.09], [9.85, 5.67, 7.02], [1.04, 7.45, 6.47], [9.34, 8.72, 2.26], [4.28, 0.65, 5.6], [9.99, 9.78, 10.59], [1.41, 2.97, 10.27], [7.52, 0.1, 2.2], [0.6, 7.39, 0.69], [5.87, 3.26, 5.23], [1.09, 9.73, 2.22], [7.83, 5.64, 1.09], [6.52, 1.99, 8.15], [8.19, 2.81, 1.92], [3.95, 5.3, 9.19], [10.21, 1.2, 2.35], [5.06, 9.9, 8.48], [5.23, 10.67, 0.28], [3.15, 6.69, 4.92], [7.6, 9.84, 9.16], [10.06, 8.33, 8.23]]}}, "density": {"method": "The volume that VASP's r²SCAN+rVV10 gave after the learned potential's quench.", "known_error": "It was 4% from the measured density (root mean square) in 45 oxide glasses and dense films.", "g_per_cm3": 4.01}, "thermal_conductivity": {"method": "Calculated by the harmonic theory of Allen and Feldman, in r²SCAN+rVV10 without spin, by our plane-wave PAW DFT code. That relaxed the cell's atoms again at its volume, to 0.003 eV/Å, and found its force constants by perturbation theory, at 500 eV and Γ. They were interpolated to 4×4×4 wavevectors, with the long-ranged forces of the Born charges. A mode's diffusivity sums its couplings to the others by the heat flux, and we gave that sum's delta function a Gaussian's standard deviation of 1.3 meV, which is four spacings of the lower half of the modes. The modes have Bose–Einstein statistics, and the structure is frozen at every temperature. Anharmonicity, the long free paths of sound waves, any electrons' heat and a film's interfaces are left out.", "known_error": "It usually reads low, and it failed its check on films. For about 55 bulk oxide glasses at room temperature, it gave a median 0.8 of the measured value, and 0.65 to 1.1 for eight in ten. About a quarter of those were measured as diffusivities, which we multiplied by our own heat capacities. For 19 oxide and nitride films the median was 0.8 too, but that range was 0.5 to 1.6, and it predicted the changes between one laboratory's films no better than assuming none. In–Zn and In–Ga–Zn oxides read 0.45 to 0.75, and no oxide of Hf or Zr could be checked. Other temperatures are nearly unchecked, and the cold values can be much lower still, as Si₃N₄'s was at 100 K.", "cautions": ["Some of these results are doubtful; see the notes after them."], "at_300_k_w_per_m_k": 1.0, "along_x_y_and_z_at_300_k_w_per_m_k": [0.939, 1.05, 1.02], "by_temperature_w_per_m_k": {"100 K": 0.443, "150 K": 0.652, "200 K": 0.806, "250 K": 0.92, "300 K": 1.0, "400 K": 1.11, "500 K": 1.17, "600 K": 1.21}, "notes_on_the_results": {"cautions": ["In this cell, some interpolated modes away from Γ are imaginary, and are left out."]}}, "dielectric_response": {"method": "Perturbation theory in r²SCAN+rVV10 by our DFT code, on a shifted 2×2×2 mesh, with the ions' part from the harmonic modes at Γ. One soft mode can dominate that part in a cell.", "known_error": "These weren't themselves checked against measurements. In 356 oxide cells both constants were a median 2% above those of a method in VASP, whose static constant erred by about 25% against measured oxides. That one was 1.6 to 1.8 times too high for five of nine films with much La or Zr, and only 0.4 to 0.6 of the four highest measured constants, those of Nb₂O₅, SrTa₂O₆, LaLuO₃ and a bismuth borate.", "electronic_dielectric_constant": 3.13, "static_dielectric_constant": 11.9, "mean_born_charges_e": {"Al": 2.69, "La": 3.97, "O": -1.98}}, "run_times": ["r²SCAN+rVV10 relaxation, perturbation theory with a field and Allen–Feldman sums in our DFT code (100 atoms): 466 s on 16 vCPUs (AMD EPYC)."]}